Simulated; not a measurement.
{"formula": "Dy4Co3Ga16", "space_group": "P4/mmm", "property": "electric field gradients and quadrupole couplings", "method": {"name": "r²SCAN", "program": "our DFT code", "known_error": "In our tests on 74 crystals, 83 quadrupole couplings of various elements lay typically 10% from the measured ones, and within 25% four times in five, though small ones can be far off."}, "notes": ["The gradients are for atoms at rest. Vzz is the tensor's principal value of largest size. A coupling is the size of eQVzz/h, for the isotope's tabulated quadrupole moment Q (Stone, IAEA, INDC(NDS)-0833, 2021). A site's number counts its element's sites in the structure's order.", "In our tests on five metals of lanthanides with 4f in the core, each relaxed in both codes, our DFT code's and VASP's gradients at atoms other than the lanthanide and Pt differed by up to a quarter, and small ones and their asymmetries by more.", "Any hyperfine field from the 4f moments of Dy is left out.", "The remaining notes are on the crystal's structure and ground state.", "Dy is calculated as trivalent, with its 4f electrons held in the core, so their moment and levels are left out. Its PAW file is pslibrary's, regenerated with an added f projector that was set by agreement with VASP."], "caution": "Some of these results are doubtful; see the notes after them.", "structure": {"cell": {"a": 5.965, "c": 10.986}, "sites": [["Dy", "4i", 0, 0.5, 0.1952], ["Co", "1a", 0, 0, 0], ["Co", "2e", 0, 0.5, 0.5], ["Ga", "2g", 0, 0, 0.219], ["Ga", "2h", 0.5, 0.5, 0.1934], ["Ga", "4j", 0.2808, 0.2808, 0], ["Ga", "8r", 0.2494, 0.2494, 0.385]], "relaxed_in": "r²SCAN", "starting_structure": "a calculated one from the Materials Project"}, "values": {"sites": {"Dy": {"Vzz_1e21_V_per_m2": null}, "Co1": {"Vzz_1e21_V_per_m2": -1.2, "asymmetry": 0.0, "isotope": "59Co", "quadrupole_coupling_size_MHz": 12.2, "highest_NQR_line_MHz": 2.61}, "Co2": {"Vzz_1e21_V_per_m2": 1.09, "asymmetry": 0.02, "isotope": "59Co", "quadrupole_coupling_size_MHz": 11.0, "highest_NQR_line_MHz": 2.37}, "Ga1": {"Vzz_1e21_V_per_m2": -2.01, "asymmetry": 0.0, "Vzz_axis": "along c (towards a neighbouring Co)", "isotope": "69Ga", "quadrupole_coupling_size_MHz": 8.3, "highest_NQR_line_MHz": 4.15}, "Ga2": {"Vzz_1e21_V_per_m2": 6.4, "asymmetry": 0.0, "Vzz_axis": "along c", "isotope": "69Ga", "quadrupole_coupling_size_MHz": 26.5, "highest_NQR_line_MHz": 13.2}, "Ga3": {"Vzz_1e21_V_per_m2": 3.42, "asymmetry": 0.19, "Vzz_axis": "along c", "isotope": "69Ga", "quadrupole_coupling_size_MHz": 14.1, "highest_NQR_line_MHz": 7.1}, "Ga4": {"Vzz_1e21_V_per_m2": 13.1, "asymmetry": 0.35, "Vzz_axis": "at 87° to its shortest bond (to Co)", "isotope": "69Ga", "quadrupole_coupling_size_MHz": 54.3, "highest_NQR_line_MHz": 27.7}}}, "ground_state": {"method": "r²SCAN", "program": "our DFT code", "energy_above_hull_meV_per_atom": 0, "magnetic_order_without_4f_moments": "none"}, "notes_on_the_results": {"notes": ["In 10²¹ V/m², Vzz comes out as +4.22 (asymmetry 0.90) at Dy. That isn't given as a value, since the 4f electrons are frozen as a round shell, which leaves out their own gradient.", "By Löwdin's projections, Ga2's p orbital along the axis of Vzz holds 0.61 electrons, and the two across it 0.74 each on average; Ga3's p orbital along the axis of Vzz holds 0.69 electrons, and the two across it 0.73 each on average; Ga4's p orbital along the axis of Vzz holds 0.53 electrons, and the two across it 0.78 each on average. These counts move charge from anions to cations, so they compare only between sites with like neighbours, and to about 0.03 electron. In our tests such counts followed large changes of a gradient, but not always those of about 10%.", "At Co1 and Co2, a coarser mesh of k-points may change the gradient by up to a quarter, or by 0.04 × 10²¹ V/m² where it is small.", "Where the asymmetry is near 1, Vzz's sign and axis say little."]}, "run_times": {"this_property": ["Our DFT code, r²SCAN single point with electric field gradients, 2 runs (23 atoms): 28 s (216 k-points) and 36 s (486 k-points) on 16 vCPUs (AMD EPYC).", "Our DFT code, r²SCAN single point (23 atoms, 216 k-points): 36 s on 16 vCPUs (AMD EPYC).", "Together these used 27 vCPU-minutes."]}}